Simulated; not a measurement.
{"title": "HCl breaking the last Si–O back bond of (*O)SiF₃, on bare α-quartz SiO₂(0001), closed by siloxane bridges (after 3 HF)", "sort": "cleavage of the last back bond", "process": "chemical etching, by neutral molecules or atoms in a vacuum, with no ions, light or solvent", "equation": "(*O)SiF₃ + HCl(g) → *OH + SiClF₃(g)", "notation": "A star marks an atom that is bound to the rest of the solid, a dot a dangling bond, and (g) one molecule or atom in the gas.", "surface": "bare α-quartz SiO₂(0001), closed by siloxane bridges. The surface had already been through (*O)₄Si + HF(g) → (*O)₃SiF + *OH. Then came (*O)₃SiF + HF(g) → (*O)₂SiF₂ + *OH. Then came (*O)₂SiF₂ + HF(g) → (*O)SiF₃ + *OH. Each earlier step gave the lowest such product that a search found, whatever its barrier.", "molecules": ["HCl, hydrogen chloride"], "series": [{"series": "A molecule breaks one of a surface atom's bonds (the proton's relay: none; the surface: bare α-quartz SiO₂(0001), closed by siloxane bridges; the site: 1; the bond: to *O (a back bond); the atom's end groups: F₃; the atom's bonds to the solid: 1; the earlier steps: 3 × HF)", "what_changes": "the etchant", "here": "HCl"}, {"series": "A molecule breaks one of a surface atom's bonds (the etchant: HCl; the proton's relay: none; the surface: bare α-quartz SiO₂(0001), closed by siloxane bridges; the site: 1; the atom's end groups at first: none; the kind of bond: one to the solid; the earlier steps' gas: HF)", "what_changes": "the number of earlier steps on that atom", "here": "3, (*O)SiF₃, bond to *O (a back bond)"}], "method": {"slab": "The slab was cut from the bulk crystal, with five planes of Si. Its lowest layers are held at the bulk's places, and their cut bonds are capped with OH. Its top was annealed with the learned potential PET-MAD-S 1.6, and r²SCAN+rVV10 then chose among several forms. For this record DFT relaxed all but the 56 held atoms of the slab's 132 (Si₃₅H₁₇O₇₇F₃), in a periodic cell of 12.88 by 12.88 Å at 120° (1.44 nm²) that is 25 Å high. The cell's sides and the held atoms' places were set beforehand, with our DFT code, another plane-wave PAW code.", "dft": "Plane-wave PAW DFT in VASP 6.6.1, with a cutoff of 500 eV, the Γ point alone, Gaussian smearing of 0.01 eV and a dipole correction. Each gas is one molecule in a box, at the same cutoff. The PAW datasets are VASP's Cl_h, F_GW_new, H_GW, O_GW_new and Si, whose projectors are applied in real space on slabs. Structures were converged on r²SCAN+rVV10's own forces, to 0.03 eV/Å unless a doubt says otherwise, by our optimiser, in which a learned potential only chooses the next point. Each energy is then a single point from a fresh start, with its total moment held at a whole number. Where a closed shell on a slab had orbitals that polarise easily, or a narrow gap, a start with opposed moments was tried too, and a triplet if that won, if the gap was narrow or, in r²SCAN+rVV10, if one atom had filled and empty levels close together. A molecule with a small gap was tried at other total moments. Other methods began from r²SCAN+rVV10's moments, and on a slab kept an open shell's total. The lowest state is given, and that search can miss a lower one. The values in HSE06-D3(BJ), rev-vdW-DF2 and RPBE are such single points on r²SCAN+rVV10's structures, and not those methods' own minima or saddles. RPBE has no dispersion term, so can put a state that dispersion binds, as it does a large adsorbed molecule, far too high. Short launches in RPBE start each run, seed its spins, and print the charges of r²SCAN+rVV10's orbitals, which they then hold still. Their energies and forces, of which VASP can warn, aren't used. HSE06's exact exchange is on VASP's coarser grid (PRECFOCK = Fast), which by an estimate puts about 1% of such cases off by 0.02 to 0.05 eV, or over 10% of a small value.", "search": "Paths were searched with the potential PET-MAD (PET-MAD-S 1.6, learned from r²SCAN without spin), with D3(BJ) added. From 1 choice of reacting atoms it relaxed 105 poses with the bonds half made, tried to climb from 11 of them to saddles, and drove the bonds from 10 other starts, and found 11 paths, repeats included. 2 of the lowest paths were then tried in DFT. The record gives one that runs downhill from the gas if there is one, and otherwise the lowest, preferring those without side reactions. Each saddle has a negative curvature in DFT, and was followed down on both sides. A lower path, or another reaction altogether, may exist. Any barrier between the gas and the path's start wasn't searched for in DFT. Beside those counts, a second search from 29 new starts, with another learned potential, offered DFT one further path. The path that is given came from it. The lowest product was also sought by a second search, from new starts.", "clusters": "A value “on a cluster” is the slab's in HSE06-D3(BJ), plus the named method's less HSE06-D3(BJ)'s on H4ClF3OSi2, which is cut from each structure around the reacting atoms, with H on its 3 cut bonds. A gas is its own cluster. Those runs are PySCF's, all-electron and scalar-relativistic (X2C), with density fitting and no counterpoise correction. The functionals are in x2c-TZVPPall with added diffuse functions, and the VV10 and rVV10 terms are evaluated on densities that were converged without them. CCSD(T) is on restricted Hartree–Fock orbitals in x2c-TZVPPall, with a frozen core, and without the empty natural orbitals that MP2 and HSE06 hardly fill. MP2 adds those orbitals and the step to x2c-QZVPPall with diffuse functions, without extrapolating. Whatever the cluster leaves out, such as most of a molecule's binding by dispersion, stays the hybrid's. As a test of the cut, the change from r²SCAN+rVV10 to HSE06-D3(BJ) in the barrier differs by 0.00 eV between cluster and slab, or 0% of that value. In six steps of deposition, ωB97M-V's values on a cluster lay a mean 0.07 eV (6%) from its values on the whole slab in our DFT code, mostly binding more, and 0.19 eV (25%) for one adsorption.", "zero_point_terms": "They are harmonic, from the vibrations of 8 atoms at and around the reacting bonds, with all the others held. DFT's are from central differences of 0.03 Å, which soften the turning of an X–H, so that a free H₂'s or HF's reads up to about 200i cm⁻¹. "}, "known_errors": ["Where 17 saddles from the same search were set against experiments, mostly for small molecules on silicon and metals, r²SCAN+rVV10's energy from the gas was off by 0.38 eV on average (70% of their mean size), and too low in 16. Against seven measured activation energies of eliminations from silanes, halodisilanes and germanes in the gas, r²SCAN+rVV10 with zero-point terms was off by 0.18 eV on average (8%), and missed our mark on the changes between like reactions (0.28 eV off, or about 100% of their mean size). On those molecules ωB97M-V (7%) and CCSD(T) (5%) met our marks. The highest step of one atom's removal didn't predict the measured activation energies of eight whole etches of Si and SiO₂, and missed our mark. Three of those, all by halogens or their atoms, had a stage for which no path to a stable product was found, and the other five were off by 0.8 eV on average (about 80%). These checks, and any counts of repeated searches, are from calculations in our DFT code, another code. The quickest 26 of 28 steps that were searched afresh in both codes had the same sort of outcome, though in one a search found only a part of the path. Their r²SCAN+rVV10 barriers and other energies differed by a mean 0.018 eV (under 2%), and by at most 0.05 eV but for two reaction energies (0.13 and 0.28 eV), whose searches probably found different products. The other 2 weren't compared.", "In a random 44 steps with a whole barrier, a harder search from another seed moved that by a mean 0.04 eV (3%), and lowered no highest saddle by over 0.05 eV, but in two it found only a barrier 0.3 or 0.5 eV (5 or 48%) higher. Of eight with a partial or stray path, it lowered one by 1.05 eV (75% of those barriers' mean). Of 11 with no barrier, it gave a saddle in one. ", "Energies are electronic ones, extrapolated to no smearing, with no zero-point, thermal or entropy terms and no spin–orbit coupling. They hold for this slab and coverage, and the slab's size wasn't varied for this case.", "A surface that earlier steps prepared may not be in its lowest form. "], "reacting_bonds": {"mechanism_searched": "The reacting Si atom gains Cl, and the O atom from which it parts gains H.", "site_and_mechanism": "directly", "bonds_to_form": ["Si64–Cl133", "O83–H134"], "bonds_to_break": ["Cl133–H134", "Si64–O83"]}, "outcome": "One saddle was found on the path.", "values": [{"quantity": "barrier", "definition": "The energy of the saddle less that of the adsorbed complex. The path itself starts 0.04 eV above the latter, and no barrier between those two was calculated.", "eV": {"r²SCAN+rVV10": 1.31, "CCSD(T) on a cluster": 1.64, "HSE06-D3(BJ)": 1.4, "rev-vdW-DF2": 1.25, "RPBE": 1.45, "ωB97M-V on a cluster": 1.49}, "agreement": "The slab's 3 methods with dispersion span 0.15 eV, or 11% of r²SCAN+rVV10's value.", "zero_point_term_to_add_eV": {"r²SCAN+rVV10": -0.02}}, {"quantity": "saddle's energy from the gas", "definition": "The energy of the saddle less that of the reactants apart. It's negative where the saddle lies below the gas's level.", "eV": {"r²SCAN+rVV10": 1.08, "CCSD(T) on a cluster": 1.4, "HSE06-D3(BJ)": 1.14, "rev-vdW-DF2": 1.03, "RPBE": 1.51, "ωB97M-V on a cluster": 1.25}, "agreement": "The slab's 3 methods with dispersion agree on the sign, and span 0.11 eV, or 10% of r²SCAN+rVV10's value. RPBE, without dispersion, has the same sign as r²SCAN+rVV10.", "zero_point_term_to_add_eV": {"r²SCAN+rVV10": 0.01}}, {"quantity": "reverse barrier", "definition": "The energy of the saddle less that of the path's end.", "eV": {"r²SCAN+rVV10": 1.08, "CCSD(T) on a cluster": 1.28, "HSE06-D3(BJ)": 1.13, "rev-vdW-DF2": 1.06, "RPBE": 1.46, "ωB97M-V on a cluster": 1.21}, "agreement": "The slab's 3 methods with dispersion span 0.07 eV, or 6% of r²SCAN+rVV10's value.", "zero_point_term_to_add_eV": {"r²SCAN+rVV10": -0.11}}, {"quantity": "largest rise", "definition": "Each method's own largest rise from one state to a later one, between the reactants and the products, among the states that it calculated. In r²SCAN+rVV10 it's from the adsorbed complex to the saddle.", "eV": {"r²SCAN+rVV10": 1.31, "CCSD(T) on a cluster": 1.64, "HSE06-D3(BJ)": 1.4, "rev-vdW-DF2": 1.25, "RPBE": 1.51, "ωB97M-V on a cluster": 1.49}, "agreement": "The slab's 3 methods with dispersion span 0.15 eV, or 11% of r²SCAN+rVV10's value.", "zero_point_term_to_add_eV": {"r²SCAN+rVV10": -0.02}}, {"quantity": "adsorption energy", "definition": "The energy of the adsorbed complex less that of the reactants apart. It's negative where the gas binds, before it reacts. Only places near the reacting sites were searched.", "eV": {"r²SCAN+rVV10": -0.23, "CCSD(T) on a cluster": -0.23, "HSE06-D3(BJ)": -0.26, "rev-vdW-DF2": -0.22, "RPBE": 0.05, "ωB97M-V on a cluster": -0.24}, "agreement": "The slab's 3 methods with dispersion agree on the sign, and span 0.04 eV, or 17% of r²SCAN+rVV10's value. RPBE, without dispersion, has the opposite sign to r²SCAN+rVV10.", "zero_point_term_to_add_eV": {"r²SCAN+rVV10": 0.03}}, {"quantity": "reaction energy", "definition": "The energy of the products apart less that of the reactants apart. It's negative where the step releases energy. The surface after was relaxed from this path's end, and may not be in its lowest form.", "eV": {"r²SCAN+rVV10": 0.34, "CCSD(T) on a cluster": 0.46, "HSE06-D3(BJ)": 0.36, "rev-vdW-DF2": 0.24, "RPBE": -0.08, "ωB97M-V on a cluster": 0.4}, "agreement": "The slab's 3 methods with dispersion agree on the sign, and span 0.12 eV, or 35% of r²SCAN+rVV10's value. RPBE, without dispersion, has the opposite sign to r²SCAN+rVV10.", "zero_point_term_to_add_eV": {"r²SCAN+rVV10": 0.1}}, {"quantity": "reaction energy to the lowest product found", "definition": "The same equation's energy, to the lowest product of a separate search over sites and conformers, which a learned potential proposed and DFT relaxed. No path to that product was calculated. This case's series take this value. Its route or site: directly. In it O83 is bonded to H134 and Si90; H134 is bonded to O83.", "eV": {"r²SCAN+rVV10": 0.27, "HSE06-D3(BJ)": 0.26, "rev-vdW-DF2": 0.18, "RPBE": -0.11}, "agreement": "The slab's 3 methods with dispersion agree on the sign, and span 0.09 eV, or 33% of r²SCAN+rVV10's value. RPBE, without dispersion, has the opposite sign to r²SCAN+rVV10."}, {"quantity": "reaction energy before anything leaves", "definition": "The energy of the path's end less that of the reactants apart.", "eV": {"r²SCAN+rVV10": 0.0, "CCSD(T) on a cluster": 0.12, "HSE06-D3(BJ)": 0.01, "rev-vdW-DF2": -0.03, "RPBE": 0.05, "ωB97M-V on a cluster": 0.04}, "agreement": "The slab's 3 methods with dispersion lie on both sides of zero, and span 0.04 eV.", "zero_point_term_to_add_eV": {"r²SCAN+rVV10": 0.11}}, {"quantity": "desorption energy of what leaves", "definition": "The energy of the products apart less that of the path's end. It includes the surface's relaxation afterwards, and no barrier to it was searched for.", "eV": {"r²SCAN+rVV10": 0.35, "CCSD(T) on a cluster": 0.34, "HSE06-D3(BJ)": 0.35, "rev-vdW-DF2": 0.27, "RPBE": -0.13, "ωB97M-V on a cluster": 0.36}, "agreement": "The slab's 3 methods with dispersion agree on the sign, and span 0.08 eV, or 23% of r²SCAN+rVV10's value. RPBE, without dispersion, has the opposite sign to r²SCAN+rVV10.", "zero_point_term_to_add_eV": {"r²SCAN+rVV10": -0.02}}], "rate_constants": {"about": "log₁₀ of rates in s⁻¹ over one saddle at one site, by harmonic transition-state theory. Each takes its method's energies, and r²SCAN+rVV10's quantum vibrations of the atoms that the zero-point terms cover, with those under 50 cm⁻¹ raised to that. The spread is that of the methods with dispersion. It isn't the whole error, since tunnelling, other paths, anharmonic motion and the other atoms' entropy are left out. None is given where a barrier is too low for the theory, or from a molecule that the method binds by under 3kT. They haven't been checked against measurements, and aren't rates of growth or etching.", "tables": [{"of": "From the gas over the saddle. It's for a free site and an ideal gas at 1 Torr, and holds while adsorbed molecules mostly desorb again. None is given where they would mostly fill the site.", "rates": [{"celsius": 25, "log10_per_second": {"r²SCAN+rVV10": -16.1, "CCSD(T) on a cluster": -21.6, "HSE06-D3(BJ)": -17.2, "rev-vdW-DF2": -15.3, "RPBE": -23.3, "ωB97M-V on a cluster": -19.0}, "spread_in_decades": 6.3}, {"celsius": 250, "log10_per_second": {"r²SCAN+rVV10": -8.3, "CCSD(T) on a cluster": -11.4, "HSE06-D3(BJ)": -8.9, "rev-vdW-DF2": -7.9, "RPBE": -12.4, "ωB97M-V on a cluster": -9.9}, "spread_in_decades": 3.5}, {"celsius": 600, "log10_per_second": {"r²SCAN+rVV10": -4.1, "CCSD(T) on a cluster": -5.9, "HSE06-D3(BJ)": -4.4, "rev-vdW-DF2": -3.8, "RPBE": -6.5, "ωB97M-V on a cluster": -5.0}, "spread_in_decades": 2.1}]}, {"of": "From the adsorbed complex over the saddle. The molecule can desorb instead, so this doesn't rank gases by how readily they react.", "rates": [{"celsius": 25, "log10_per_second": {"r²SCAN+rVV10": -10.6, "CCSD(T) on a cluster": -16.0, "HSE06-D3(BJ)": -12.0, "rev-vdW-DF2": -9.5, "RPBE": null, "ωB97M-V on a cluster": -13.5}, "spread_in_decades": 6.5}, {"celsius": 250, "log10_per_second": {"r²SCAN+rVV10": -1.4, "CCSD(T) on a cluster": -4.5, "HSE06-D3(BJ)": -2.3, "rev-vdW-DF2": -0.8, "RPBE": null, "ωB97M-V on a cluster": -3.1}, "spread_in_decades": 3.7}]}, {"of": "Backwards from the path's end over the saddle. The molecule can desorb instead, so this doesn't rank gases by how readily they react.", "rates": [{"celsius": 25, "log10_per_second": {"r²SCAN+rVV10": -4.6, "CCSD(T) on a cluster": -8.0, "HSE06-D3(BJ)": -5.5, "rev-vdW-DF2": -4.3, "RPBE": null, "ωB97M-V on a cluster": -6.8}, "spread_in_decades": 3.7}, {"celsius": 250, "log10_per_second": {"r²SCAN+rVV10": 2.4, "CCSD(T) on a cluster": 0.4, "HSE06-D3(BJ)": 1.9, "rev-vdW-DF2": 2.6, "RPBE": null, "ωB97M-V on a cluster": 1.1}, "spread_in_decades": 2.2}, {"celsius": 600, "log10_per_second": {"r²SCAN+rVV10": 6.1, "CCSD(T) on a cluster": 4.9, "HSE06-D3(BJ)": 5.8, "rev-vdW-DF2": 6.2, "RPBE": null, "ωB97M-V on a cluster": 5.3}, "spread_in_decades": 1.3}]}]}, "states": {"about": "All of these are r²SCAN+rVV10's, unless a key names another method. An atom's number is its place in the cell, and a bonded neighbour is any atom within about 1.3 times the sum of the covalent radii, which at a saddle can be a mere contact. Energies count from the surface before the step, with any arriving gas far away. An imaginary wavenumber is from DFT's curvature along a direction that the optimiser's model gave, so its size is roughly a lower limit. Stiff vibrations are the harmonic ones above 1300 cm⁻¹, of the atoms around the reacting bonds alone. A slab's gap and edges are those of the whole thin slab at its k-points, surface states and underside included, so they aren't the material's own. Where a molecule has no bound empty level, its LUMO is a state of its box. The dipole is the whole cell's, and is positive where its positive end is on top. Bader's charges are from VASP's smooth valence density, in basins that critic2 found, and in tests lay up to 0.23 e from those of our DFT code (about 6% of Si's, and 10% of H's). ", "in_order": [{"state": "the surface before the step", "is": "a minimum", "lengths_Å": {"Si64–O83": 1.6}, "bonded_neighbours_Å": {"Si64": "F129 1.56, F127 1.57, F131 1.58, O83 1.60", "O83": "Si64 1.60, Si90 1.61"}, "bader_charges_e": {"Si64": 3.29, "O83": -1.62}, "gap_eV": {"r²SCAN+rVV10": 6.24, "HSE06-D3(BJ)": 7.43}, "band_edges_from_the_vacuum_eV": {"r²SCAN+rVV10": {"highest_filled": -8.59, "lowest_empty": -2.35}, "HSE06-D3(BJ)": {"highest_filled": -9.52, "lowest_empty": -2.09}}, "dipole_e_Å": -0.44, "angles_deg": {"Si64–O83–Si90": 143}}, {"state": "the arriving gas", "is": "a molecule of HCl", "lengths_Å": {"Cl133–H134": 1.28}, "stiff_vibrations_per_cm": [2979], "bonded_neighbours_Å": {"Cl133": "H134 1.28", "H134": "Cl133 1.28"}, "bader_charges_e": {"Cl133": -0.3, "H134": 0.3}, "homo_lumo_gap_eV": {"r²SCAN+rVV10": 7.79, "HSE06-D3(BJ)": 8.3}}, {"state": "the adsorbed complex", "is": "a minimum off the path, the lowest that was found with the gas whole, which may lie at another site", "energy_eV": -0.23, "lengths_Å": {"Cl133–H134": 1.28, "H134–O80": 2.15, "Cl133–O80": 3.37}, "stiff_vibrations_per_cm": [2894], "bonded_neighbours_Å": {"O80": "Si68 1.62, Si87 1.63", "Cl133": "H134 1.28", "H134": "Cl133 1.28"}, "bader_charges_e": {"O80": -1.62, "Cl133": -0.34, "H134": 0.34, "sum over the atoms from the gas": 0.0}, "gap_eV": {"r²SCAN+rVV10": 5.59, "HSE06-D3(BJ)": 6.55}, "dipole_e_Å": -0.65}, {"state": "the path's start", "is": "a minimum", "energy_eV": -0.19, "lengths_Å": {"Si64–Cl133": 3.92, "O83–H134": 4.48, "Cl133–H134": 1.28, "Si64–O83": 1.6}}, {"state": "the saddle", "is": "a saddle", "energy_eV": 1.08, "lengths_Å": {"Si64–Cl133": 2.38, "O83–H134": 1.17, "Cl133–H134": 1.62, "Si64–O83": 1.75}, "angles_deg": {"H134–Cl133–Si64": 59, "O83–Si64–Cl133": 76, "Cl133–H134–O83": 136, "Si64–O83–H134": 89}, "imaginary_wavenumber_per_cm": 589, "stiff_vibrations_per_cm": [1656], "bonded_neighbours_Å": {"Si64": "F129 1.57, F127 1.57, F131 1.63, O83 1.75, Cl133 2.38", "O83": "H134 1.17, Si90 1.68, Si64 1.75", "Cl133": "H134 1.62, Si64 2.38", "H134": "O83 1.17, Cl133 1.62"}, "bader_charges_e": {"Si64": 3.24, "O83": -1.54, "Cl133": -0.62, "H134": 0.58}, "gap_eV": {"r²SCAN+rVV10": 5.6, "HSE06-D3(BJ)": 6.57}, "dipole_e_Å": -0.8}, {"state": "the path's end", "is": "a minimum", "energy_eV": 0.0, "lengths_Å": {"Si64–Cl133": 1.99, "O83–H134": 0.97, "Cl133–H134": 3.2, "Si64–O83": 3.19}, "stiff_vibrations_per_cm": [3753], "bonded_neighbours_Å": {"Si64": "F127 1.56, F129 1.56, F131 1.58, Cl133 1.99", "O83": "H134 0.97, Si90 1.62", "Cl133": "Si64 1.99", "H134": "O83 0.97"}, "bader_charges_e": {"Si64": 3.21, "O83": -1.48, "Cl133": -0.73, "H134": 0.68}, "gap_eV": {"r²SCAN+rVV10": 6.1, "HSE06-D3(BJ)": 7.29}, "dipole_e_Å": -0.18}, {"state": "the surface after the step", "is": "a minimum", "lengths_Å": {"O83–H134": 0.97}, "stiff_vibrations_per_cm": [3762], "bonded_neighbours_Å": {"O83": "H134 0.97, Si90 1.62", "H134": "O83 0.97"}, "bader_charges_e": {"O83": -1.46, "H134": 0.68}, "gap_eV": {"r²SCAN+rVV10": 6.07, "HSE06-D3(BJ)": 7.26}, "band_edges_from_the_vacuum_eV": {"r²SCAN+rVV10": {"highest_filled": -8.22, "lowest_empty": -2.16}, "HSE06-D3(BJ)": {"highest_filled": -9.16, "lowest_empty": -1.9}}, "dipole_e_Å": -0.27}, {"state": "the leaving gas", "is": "a molecule of SiClF₃", "lengths_Å": {"Si64–Cl133": 2.0}, "bonded_neighbours_Å": {"Si64": "F131 1.57, F127 1.57, F129 1.57, Cl133 2.00", "Cl133": "Si64 2.00"}, "bader_charges_e": {"Si64": 3.22, "Cl133": -0.74}, "homo_lumo_gap_eV": {"r²SCAN+rVV10": 8.68, "HSE06-D3(BJ)": 9.21}}]}, "structures": {"about": "Positions in Å of the reacting groups and the atoms that hold them, with the vacuum along +z. The minima and saddles are r²SCAN+rVV10's. The slab is periodic in its plane, so two bonded atoms may be printed a cell apart.", "the path's start": "Si64 -2.41 3.90 16.02; O83 -2.87 3.79 14.50; Si90 -3.88 3.03 13.50; F127 -3.64 3.78 16.99; F129 -1.65 5.23 16.32; F131 -1.45 2.69 16.34; Cl133 -4.43 7.13 16.95; H134 -3.89 7.86 16.04", "the saddle": "Si64 -2.51 3.26 16.38; O83 -2.91 3.68 14.72; Si90 -3.86 2.98 13.53; F127 -3.70 2.95 17.36; F129 -1.10 3.65 16.94; F131 -2.17 1.72 15.99; Cl133 -3.11 5.56 16.47; H134 -3.12 4.77 15.07", "the path's end": "Si64 -2.78 2.57 17.30; O83 -2.82 3.83 14.36; Si90 -3.91 3.07 13.43; F127 -4.24 2.79 16.77; F129 -2.86 1.87 18.69; F131 -2.04 1.57 16.33; Cl133 -1.78 4.29 17.45; H134 -2.99 4.77 14.53"}, "notes_on_the_results": {"doubts": ["Its highest filled level lies at its back."]}, "run_times": ["search for the lowest product with the learned potential PET-MAD and D3(BJ), 4 runs (128 to 134 atoms): 300 to 511 s each on 16 vCPUs (AMD EPYC, Intel Xeon).", "relaxations with the learned potential PET-MAD and D3(BJ), 2 runs (128 to 132 atoms): 49 to 524 s each on 8 vCPUs (AMD EPYC).", "search for the step's paths with the learned potential PET-MAD and D3(BJ) (134 atoms): 1,329 s on 16 vCPUs (Intel Xeon).", "starts for a second search with the learned potential PET-MAD and D3(BJ) (134 atoms): 390 s on 8 vCPUs (Intel Xeon).", "searches for saddles and their ends with a learned potential, and not DFT (134 atoms): 17 s on one shared H100.", "single points on a second search's paths with the learned potential PET-MAD and D3(BJ) (134 atoms): 116 s on 4 vCPUs (Intel Xeon).", "first guesses at the step's saddles with the learned potential PET-MAD and D3(BJ) (134 atoms): 506 s on 16 vCPUs (AMD EPYC).", "relaxations with a learned potential, and not DFT (129 atoms): 14 s on one shared H100.", "checks of the proposed structures with the learned potential PET-MAD and D3(BJ) (134 atoms): 84 s on 8 vCPUs (AMD EPYC).", "single points of a molecule or a capped cluster in HSE06-D3(BJ), ωB97M-V, r²SCAN+rVV10, in a triple-zeta basis, in PySCF, 7 runs (2 to 11 atoms): 6 to 72 s each on 8 vCPUs (AMD EPYC).", "CCSD(T) of a molecule or a capped cluster in a triple-zeta basis, with MP2 in a quadruple-zeta one, in PySCF, 4 runs (2 to 9 atoms): 8 to 82 s each on 8 vCPUs (AMD EPYC).", "CCSD(T) of a molecule or a capped cluster in a triple-zeta basis, with MP2 in a quadruple-zeta one, in PySCF, 3 runs (11 atoms): 130 to 254 s each on 16 vCPUs (AMD EPYC, Intel Xeon)."]}